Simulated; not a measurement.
{"formula": "LiInTe2", "space_group": "I-42d", "property": "effective masses", "method": {"name": "r²SCAN+rVV10 without spin–orbit coupling or phonons, as the bare bands' conductivity masses, averaged over each edge's carriers at 300 K", "program": "The DFT code and BoltzTraP2 26.3.1", "known_error": "In our tests against HSE06 with spin–orbit coupling, r²SCAN's mean masses were 8% off for the electrons of 12 semiconductors and 13% off for the holes of nine, which were mostly too light."}, "notes": ["A carrier's mass is the harmonic mean over directions.", "The distance to the next band is the least at one k-point, among the states within 0.1 eV of the edge.", "Spin–orbit coupling on its heavy atoms can change the masses markedly.", "The remaining notes are on the crystal's structure and ground state.", "The gap in r²SCAN+rVV10 is typically 20 to 30% too narrow, by our tests.", "With spin–orbit coupling a gap in r²SCAN+rVV10 is usually too narrow, so it needn't be nearer the real one than the gap without."], "values": {"electron_mass_mₑ": 0.28, "electron_masses_by_direction_mₑ": {"in the ab plane": 0.26, "along c": 0.32}, "electron_density_of_states_mass_mₑ": 0.26, "effective_density_of_conduction_states_at_300_K_per_cm3": 3.3e+18, "conduction_bottom_at": "Γ", "distance_to_the_next_conduction_band_eV": 0.59, "hole_mass_mₑ": 0.71, "hole_masses_by_direction_mₑ": {"in the ab plane": 0.74, "along c": 0.66}, "hole_density_of_states_mass_mₑ": 0.87, "effective_density_of_valence_states_at_300_K_per_cm3": 2e+19, "valence_top_at": "Γ", "distance_to_the_next_valence_band_eV": 0.01}, "structure": {"cell": {"a": 6.441, "c": 12.598}, "sites": [["Li", "4a", 0, 0, 0], ["In", "4b", 0, 0, 0.5], ["Te", "8d", 0.2422, 0.25, 0.125]], "relaxed_in": "r²SCAN+rVV10", "starting_structure": "a calculated one from the Materials Project"}, "ground_state": {"method": "r²SCAN+rVV10", "program": "dft", "energy_above_hull_meV_per_atom": 0, "magnetic_order": "none"}, "run_times": {"this_property": ["r²SCAN+rVV10 single point with band energies (8 atoms, 32 k-points, bands at 27 k-points): 12 s on 4 vCPUs (AMD EPYC).", "r²SCAN+rVV10 single point with band energies, 5 runs (8 atoms, 32 k-points): from 14 s (bands at 147 k-points) to 20 s (bands at 254 k-points) on 16 vCPUs (AMD EPYC), summing to 83 s.", "BoltzTraP2, band interpolation and Boltzmann transport (8 atoms, 5 bands, 654 irreducible k-points): 12 s on 4 vCPUs (Intel Xeon).", "Together these used 24 vCPU-minutes."]}}